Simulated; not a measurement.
{"formula": "Ir2GeSi", "space_group": "P2_1/c", "property": "orbital make-up of the electronic states", "method": {"name": "r²SCAN, with Löwdin's projections of the states", "program": "our DFT code", "known_error": "In our tests on 61 crystals, our DFT code and VASP agreed within 0.05 eV on a centre and 1 point on a share nine times in ten, but another choice of orbitals often changes a share by 10 to 60% of itself, and typically moves a centre by 0.1 eV, or by 0.3 for an early metal's d and 0.7 for a metal's p."}, "notes": ["Our DFT code projects the states on free atoms' orbitals, made orthogonal by Löwdin's method, and our own script averages over energy, so counts and shares are approximate.", "A shell's centre is the mean energy of the middle 80% of its filled states, over all its element's atoms, and its marks are the means around their 10% and 90% points. Its count includes its share of the bonds, so a formally empty shell has one too.", "Energies are from the Fermi level, and states are counted down to −12 eV, or −17 for Ge 4s, Ge 4p and Si 3p. A shell may have gaps between its marks, so its centre is a mean and needn't be a level. Weight in a distant band can pull a mark far out, and the centre too.", "Densities of states are of both spins, and are converged to about 5%, except beside narrow peaks and in dips. Those at the Fermi level are averaged over about 0.1 eV, so beside a steep edge they take in its tail.", "The rest of the states lies in shells that aren't named, such as most elements' outer s, or in no orbital, as between the atoms. Most metals' empty p shells aren't projected on, so their neighbours' counts and shares take in part of that weight.", "These states are calculated without spin–orbit coupling, which would split Ir 5d."], "values": {"filled_shells": {"Ir 5d": {"electrons_per_atom": 8.1, "centre_eV": -3.19, "lower_mark_eV": -6.2, "upper_mark_eV": -0.8}, "Ge 4s": {"electrons_per_atom": 1.4, "centre_eV": -9.22, "lower_mark_eV": -11.6, "upper_mark_eV": -4.0}, "Ge 4p": {"electrons_per_atom": 2.7, "centre_eV": -4.16, "lower_mark_eV": -8.1, "upper_mark_eV": -1.1}, "Si 3p": {"electrons_per_atom": 2.7, "centre_eV": -4.66, "lower_mark_eV": -8.4, "upper_mark_eV": -1.3}}, "states_at_the_fermi_level_per_eV_per_atom": 0.4, "mean_states_per_eV_per_atom_in_ranges_from_the_fermi_level": {"−1.5 to 0 eV": 0.74, "−0.3 to 0 eV": 0.56, "0 to 0.3 eV": 0.31, "0 to 1.5 eV": 0.18}, "shares_at_the_fermi_level_percent": {"Ir 5d": 63, "Ge 4p": 15, "Si 3p": 11, "Ge 4s": 2, "the rest": 9}, "states_at_the_fermi_level_per_eV_per_atom_of_its_element": {"Ir 5d": 0.5, "Ge 4s": 0.039, "Ge 4p": 0.23, "Si 3p": 0.18}}, "structure": {"cell": {"a": 6.81, "b": 6.272, "c": 5.562, "beta": 90.42}, "sites": [["Ir", "4e", 0.1043, 0.2061, 0.0049], ["Ir", "4e", 0.348, 0.7049, 0.5029], ["Ge", "4e", 0.3763, 0.0846, 0.3117], ["Si", "4e", 0.1227, 0.5573, 0.1859]], "relaxed_in": "r²SCAN", "starting_structure": "a calculated one from the Alexandria database"}, "ground_state": {"method": "r²SCAN", "program": "our DFT code", "energy_above_hull_meV_per_atom": 0, "magnetic_order": "none"}, "notes_on_the_results": {"notes": ["Within 1.5 eV of the Fermi level the density of states, per eV and atom and averaged over about 0.1 eV, is highest (0.98) at −1.05 eV. Within 1.5 eV of the Fermi level it is lowest (0.12) at +0.95 eV."]}, "run_times": {"this_property": ["Our DFT code, r²SCAN single point with density of states (16 atoms, 210 k-points, 1,320-point k-mesh for the density of states): 51 s on 16 vCPUs (AMD EPYC)."]}}